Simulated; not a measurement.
{"title": "BH₃(g) → BH₂* + H*, at the two atoms of one dimer (bare Si and bare Si) on Si(001)-2×1, with one Ga atom in the nearest like top site that isn't bonded to the site", "sort": "dissociative adsorption", "process": "epitaxy on Si from the vapour, or its doping, pretreatment or contamination", "equation": "BH₃(g) → BH₂* + H*", "surface": "Si(001)-2×1, with one Ga atom in the nearest like top site that isn't bonded to the site: rows of dimers, eight to a cell. It is clean. The site is the two atoms of one dimer (Si and Si), which are bare. In the equation, * marks a group on the surface.", "molecules": ["borane"], "series": [{"series": "dissociative adsorption, as a guest atom changes (reaction: BH₃(g) → BH₂* + H*; crystal: Si; face: (001)-2×1; cover of the other sites: none; at the two atoms of one dimer (bare Si and bare Si))", "what_changes": "a guest atom", "here": "with one Ga atom in the nearest like top site that isn't bonded to the site"}, {"series": "dissociative adsorption, as the reaction changes (crystal: Si; face: (001)-2×1; cover of the other sites: none; a guest atom: with one Ga atom in the nearest like top site that isn't bonded to the site; at the two atoms of one dimer (bare Si and bare Si))", "what_changes": "the reaction", "here": "BH₃(g) → BH₂* + H*"}], "method": {"slab": "The slab has 7 atomic layers, and was built at the bulk's r²SCAN+rVV10 lattice constants. Its lowest two layers are held, as is the underside's ending of H. The top's reconstruction and cover were chosen, and weren't tested against others. For this record DFT relaxed all but the 64 held atoms of the slab's 144 (GaSi₁₁₁H₃₂), in a periodic cell of 15.37 by 15.37 Å at 90° (2.36 nm²) that is 25 Å high.", "dft": "Plane-wave PAW DFT in our DFT code, with a cutoff of 510 eV (around which the plane waves fade out), the single k-point (0.25, 0.25), Gaussian smearing of 0.02 eV and a dipole correction. Each gas is one molecule in a box, at the same cutoff. Structures were converged on r²SCAN+rVV10's own forces, to 0.03 eV/Å unless a doubt says otherwise, by our optimiser, in which a learned potential only chooses the next point. Each energy is then a single point with a search for lower electronic states, magnetic ones included. The values in HSE06-D3(BJ), rev-vdW-DF2 and RPBE are such single points on r²SCAN+rVV10's structures, and not those methods' own minima or saddles. RPBE has no dispersion term, so can put a state that dispersion binds, as it does a large adsorbed molecule, far too high.", "search": "Paths were searched with the potential PET-MAD (PET-MAD-S 1.6, learned from r²SCAN without spin), with D3(BJ) added. From 2 choices of reacting atoms it relaxed 207 poses with the bonds half made, tried to climb from 19 of them to saddles, and drove the bonds from 20 other starts, and found 18 paths, repeats included. Some of those tries were on this slab with its other bare atoms of group IV capped by H, since the potential can let them catch the fragments. A saddle from there was only a first guess on the bare slab. 3 of the lowest paths were then tried in DFT. The record gives one that runs downhill from the gas if there is one, and otherwise the lowest, preferring those without side reactions. Each saddle has a negative curvature in DFT, and was followed down on both sides. A lower path, or another reaction altogether, may exist. Any barrier between the gas and the path's start wasn't searched for in DFT.", "zero_point_terms": "They are harmonic, from the vibrations of 10 atoms at and around the reacting bonds, with all the others held. Each is for r²SCAN+rVV10's own states, and needn't suit a method whose value is between others.", "warnings": "The optimiser's points go through the program's interface for dynamics, which can warn of a trajectory's energy whenever the search jumps to an unrelated structure. A real change of electronic state at a given structure shows against its single point, and is then listed as a doubt."}, "known_errors": ["This sort of step missed our check against measurements. Against 3 measured activation energies of hydrides' and HCl's sticking on Si(001) and Ge(001), with zero-point terms added and the lowest of our mechanisms for each, r²SCAN+rVV10 was off by 0.33 eV on average (98% of their mean size), and too low in each. On the same structures the error was 0.26 eV (77%) in HSE06-D3(BJ), 0.21 eV (62%) in rev-vdW-DF2, 0.19 eV (57%) in RPBE. An apparent activation energy of sticking is only a rough measure of the saddle's energy from the gas.", "In 94 random steps of this kind, a second search with two to four times the tries found a path more than 0.1 eV lower, or one with no barrier, in 6, where barriers averaged 1.0 eV. Six slower ones hadn't ended, and neither search can find a mechanism that wasn't among its routes.", "On our structures, mostly of non-metals, VASP's single points repeated 133 of r²SCAN+rVV10's barriers to 0.008 eV on average (1% of their mean size), and 159 reaction energies to 0.012 eV (1%). A finer k-mesh moved such values by under 0.01 eV on average (under 1%), and by 0.17 eV at most.", "Energies are electronic ones, extrapolated to no smearing, with no zero-point, thermal or entropy terms and no spin–orbit coupling. They hold for this slab and coverage, and the slab's size wasn't varied for this case."], "doubts": ["Some of these results are doubtful; see the notes after them."], "reacting_bonds": {"site_and_mechanism": "BH₂ goes to a surface Si atom and H to the other", "bonds_to_form": ["B145–Si12", "H146–Si11"], "bonds_to_break": ["B145–H146"]}, "outcome": "One saddle was found on the path.", "values": [{"quantity": "barrier", "definition": "The energy of the saddle less that of the path's start.", "eV": {"r²SCAN+rVV10": 0.08, "HSE06-D3(BJ)": 0.08, "rev-vdW-DF2": 0.07, "RPBE": 0.08}, "agreement": "The slab's 3 methods with dispersion span 0.01 eV.", "zero_point_term_to_add_eV": {"r²SCAN+rVV10": -0.05}}, {"quantity": "saddle's energy from the gas", "definition": "The energy of the saddle less that of the reactants apart. It's negative where the saddle lies below the gas's level.", "eV": {"r²SCAN+rVV10": -2.11, "HSE06-D3(BJ)": -2.07, "rev-vdW-DF2": -1.88, "RPBE": -1.57}, "agreement": "The slab's 3 methods with dispersion agree on the sign, and span 0.23 eV, or 11% of r²SCAN+rVV10's value. RPBE, without dispersion, has the same sign as r²SCAN+rVV10.", "zero_point_term_to_add_eV": {"r²SCAN+rVV10": 0.06}}, {"quantity": "reverse barrier", "definition": "The energy of the saddle less that of the path's end.", "eV": {"r²SCAN+rVV10": 0.04, "HSE06-D3(BJ)": 0.02, "rev-vdW-DF2": 0.05, "RPBE": 0.05}, "agreement": "The slab's 3 methods with dispersion span 0.03 eV.", "zero_point_term_to_add_eV": {"r²SCAN+rVV10": -0.01}}, {"quantity": "adsorption energy", "definition": "The energy of the path's start less that of the reactants apart. It's negative where the gas binds. In that state Si12–B145 formed already, though none of the step's bonds has parted. Only places near the reacting sites were searched.", "eV": {"r²SCAN+rVV10": -2.19, "HSE06-D3(BJ)": -2.16, "rev-vdW-DF2": -1.95, "RPBE": -1.65}, "agreement": "The slab's 3 methods with dispersion agree on the sign, and span 0.24 eV, or 11% of r²SCAN+rVV10's value. RPBE, without dispersion, has the same sign as r²SCAN+rVV10.", "zero_point_term_to_add_eV": {"r²SCAN+rVV10": 0.11}}, {"quantity": "reaction energy", "definition": "The energy of the path's end less that of the reactants apart. It's negative where the step releases energy. The product is the minimum in which this path ends, and may not be the lowest.", "eV": {"r²SCAN+rVV10": -2.15, "HSE06-D3(BJ)": -2.1, "rev-vdW-DF2": -1.92, "RPBE": -1.62}, "agreement": "The slab's 3 methods with dispersion agree on the sign, and span 0.23 eV, or 11% of r²SCAN+rVV10's value. RPBE, without dispersion, has the same sign as r²SCAN+rVV10.", "zero_point_term_to_add_eV": {"r²SCAN+rVV10": 0.07}}, {"quantity": "reaction energy to the lowest product found", "definition": "The same equation's energy, to the lowest product of a separate search over sites and conformers, which a learned potential proposed and DFT relaxed. No path to that product was calculated. This case's series take this value. Its route or site, before it relaxed: BH₂ goes to a surface Si atom and H to the other. In it Si11 is bonded to H146, Si23, Si27 and Si12; Si12 is bonded to B145, Si28, Si11 and Si24; B145 is bonded to H147, H148, Si12, Si8 and Si24; H146 is bonded to Si11.", "eV": {"r²SCAN+rVV10": -2.26, "HSE06-D3(BJ)": -2.11, "rev-vdW-DF2": -2.06, "RPBE": -1.7}, "agreement": "The slab's 3 methods with dispersion agree on the sign, and span 0.20 eV, or 9% of r²SCAN+rVV10's value. RPBE, without dispersion, has the same sign as r²SCAN+rVV10."}], "rate_constants": {"about": "log₁₀ of rates in s⁻¹ over one saddle at one site, by harmonic transition-state theory. Each takes its method's energies, and r²SCAN+rVV10's quantum vibrations of the atoms that the zero-point terms cover, with those under 50 cm⁻¹ raised to that. The spread is that of the methods with dispersion. It isn't the whole error, since tunnelling, other paths, anharmonic motion and the other atoms' entropy are left out. None is given where a barrier is too low for the theory, or from a molecule that the method binds by under 3kT. They haven't been checked against measurements, and aren't rates of growth or etching.", "tables": [{"of": "Backwards from the path's end over the saddle.", "rates": [{"celsius": 400, "log10_per_second": {"r²SCAN+rVV10": null, "HSE06-D3(BJ)": null, "rev-vdW-DF2": 12.2, "RPBE": 12.1}}, {"celsius": 600, "log10_per_second": {"r²SCAN+rVV10": null, "HSE06-D3(BJ)": null, "rev-vdW-DF2": 12.2, "RPBE": 12.2}}, {"celsius": 800, "log10_per_second": {"r²SCAN+rVV10": null, "HSE06-D3(BJ)": null, "rev-vdW-DF2": 12.3, "RPBE": 12.3}}, {"celsius": 1000, "log10_per_second": {"r²SCAN+rVV10": null, "HSE06-D3(BJ)": null, "rev-vdW-DF2": 12.3, "RPBE": 12.3}}]}]}, "notes": ["HSE06-D3(BJ)'s values are less sure, since the program warned of the surface before the step, the path's start, the saddle and the path's end (dispersion reference change)."], "states": {"about": "All of these are r²SCAN+rVV10's, unless a key names another method. An atom's number is its place in the cell, and a bonded neighbour is any atom within about 1.3 times the sum of the covalent radii, which at a saddle can be a mere contact. Energies count from the surface before the step, with any arriving gas far away. An imaginary wavenumber is from DFT's curvature along a direction that the optimiser's model gave, so its size is a lower limit. Stiff vibrations are the harmonic ones above 1300 cm⁻¹, of the atoms around the reacting bonds alone. Bader's charges are left out where their basins were doubtful, and on a slab with covalent bonds between like atoms, where their signs can mislead. Löwdin's are on another scale, and are too positive by the electrons that their orbitals miss, as their mean shows. Atoms' moments are Hirshfeld's. A slab's gap and edges are those of the whole thin slab at its k-points, surface states and underside included, so they aren't the material's own. Those points omit Γ, so they can overstate even the slab's gap, and serve only to compare states. Where a molecule has no bound empty level, its LUMO is a state of its box. The dipole is the whole cell's, and is positive where its positive end is on top.", "in_order": [{"state": "the surface before the step", "is": "a minimum", "bonded_neighbours_Å": {"Si11": "Si23 2.31, Si27 2.31, Si12 2.33", "Si12": "Si11 2.33, Si28 2.38, Si24 2.39"}, "loewdin_charges_e": {"Si11": 0.24, "Si12": -0.13, "mean of all atoms": 0.04}, "moments_muB": {"cell": 1.0, "Si8": 0.57}, "gap_eV": {"r²SCAN+rVV10": 0.56, "HSE06-D3(BJ)": 0.92}, "band_edges_from_the_vacuum_eV": {"r²SCAN+rVV10": {"highest_filled": -5.21, "lowest_empty": -4.65}, "HSE06-D3(BJ)": {"highest_filled": -5.36, "lowest_empty": -4.44}}, "dipole_e_Å": -0.23}, {"state": "the arriving gas", "is": "a molecule of BH₃", "lengths_Å": {"B145–H146": 1.19}, "stiff_vibrations_per_cm": [2560, 2691, 2692], "bonded_neighbours_Å": {"B145": "H147 1.19, H148 1.19, H146 1.19", "H146": "B145 1.19"}, "loewdin_charges_e": {"B145": 0.02, "H146": 0.06, "mean of all atoms": 0.05}, "homo_lumo_gap_eV": {"r²SCAN+rVV10": 6.27, "HSE06-D3(BJ)": 7.17}}, {"state": "the path's start", "is": "a minimum", "energy_eV": -2.19, "lengths_Å": {"B145–Si12": 2.04, "H146–Si11": 1.61, "B145–H146": 1.41}, "stiff_vibrations_per_cm": [1346, 1702, 2526, 2620], "bonded_neighbours_Å": {"Si11": "H146 1.61, B145 2.27, Si23 2.32, Si27 2.33, Si12 2.36", "Si12": "B145 2.04, Si28 2.34, Si24 2.35, Si11 2.36", "B145": "H147 1.20, H148 1.20, H146 1.41, Si12 2.04, Si11 2.27", "H146": "B145 1.41, Si11 1.61"}, "loewdin_charges_e": {"Si11": 0.32, "Si12": 0.16, "B145": -0.48, "H146": 0.09, "mean of all atoms": 0.04}, "moments_muB": {"cell": 1.0, "Si8": 0.57}, "gap_eV": {"r²SCAN+rVV10": 0.62, "HSE06-D3(BJ)": 0.99}, "dipole_e_Å": -0.27, "other_bonds_since_the_reactants": "Si11–B145 formed"}, {"state": "the saddle", "is": "a saddle", "energy_eV": -2.11, "lengths_Å": {"B145–Si12": 1.97, "H146–Si11": 1.52, "B145–H146": 1.91}, "angles_deg": {"H146–B145–Si12": 104, "B145–H146–Si11": 91}, "imaginary_wavenumber_per_cm": 295, "stiff_vibrations_per_cm": [2018, 2558, 2653], "bonded_neighbours_Å": {"Si11": "H146 1.52, Si23 2.33, Si27 2.33, Si12 2.42, B145 2.46", "Si12": "B145 1.97, Si28 2.34, Si24 2.35, Si11 2.42", "B145": "H147 1.19, H148 1.19, Si12 1.97, Si11 2.46", "H146": "Si11 1.52"}, "loewdin_charges_e": {"Si11": 0.23, "Si12": 0.19, "B145": -0.34, "H146": 0.02, "mean of all atoms": 0.04}, "moments_muB": {"cell": 1.0, "Si8": 0.58}, "gap_eV": {"r²SCAN+rVV10": 0.62, "HSE06-D3(BJ)": 0.99}, "dipole_e_Å": -0.24}, {"state": "the path's end", "is": "a minimum", "energy_eV": -2.15, "lengths_Å": {"B145–Si12": 1.94, "H146–Si11": 1.5, "B145–H146": 2.52}, "stiff_vibrations_per_cm": [2135, 2564, 2658], "bonded_neighbours_Å": {"Si11": "H146 1.50, Si23 2.34, Si27 2.34, Si12 2.48", "Si12": "B145 1.94, Si28 2.35, Si24 2.36, Si11 2.48", "B145": "H147 1.19, H148 1.19, Si12 1.94", "H146": "Si11 1.50"}, "loewdin_charges_e": {"Si11": 0.21, "Si12": 0.21, "B145": -0.28, "H146": -0.02, "mean of all atoms": 0.04}, "moments_muB": {"cell": 1.0, "Si8": 0.58}, "gap_eV": {"r²SCAN+rVV10": 0.62, "HSE06-D3(BJ)": 0.99}, "dipole_e_Å": -0.23}]}, "structures": {"about": "Positions in Å of the reacting groups and the atoms that hold them, with the vacuum along +z. The slab is periodic in its plane, so two bonded atoms may be printed a cell apart. The minima and saddles are r²SCAN+rVV10's.", "the path's start": "Si11 8.53 7.75 14.74; Si12 10.87 7.69 14.99; Si23 7.73 5.78 13.80; Si24 11.46 5.75 13.79; Si27 7.82 9.75 13.79; Si28 11.43 9.60 13.76; B145 9.72 7.71 16.67; H146 8.35 7.74 16.34; H147 9.74 8.74 17.28; H148 9.71 6.65 17.24", "the saddle": "Si11 8.44 7.75 14.87; Si12 10.86 7.69 14.98; Si23 7.74 5.81 13.80; Si24 11.45 5.75 13.78; Si27 7.83 9.73 13.79; Si28 11.42 9.61 13.75; B145 10.01 7.72 16.76; H146 8.14 7.74 16.37; H147 9.86 8.77 17.31; H148 9.85 6.69 17.33", "the path's end": "Si11 8.39 7.75 14.97; Si12 10.87 7.69 14.99; Si23 7.75 5.83 13.79; Si24 11.45 5.75 13.78; Si27 7.83 9.70 13.79; Si28 11.42 9.60 13.74; B145 10.32 7.74 16.85; H146 7.85 7.75 16.36; H147 10.11 8.79 17.38; H148 10.11 6.72 17.43"}, "notes_on_the_results": {"doubts": ["The program warned of the lowest product in HSE06-D3(BJ) (dispersion reference change)."]}, "run_times": ["relaxations with the learned potential PET-MAD and D3(BJ) (144 atoms): 64 s on 8 vCPUs (AMD EPYC).", "r²SCAN+rVV10 relaxation in our DFT code, with the learned potential PET-MAD choosing the steps, 9 runs (144 to 148 atoms): 249 to 1,018 s each on 16 vCPUs (AMD EPYC, Intel Xeon).", "r²SCAN+rVV10 single point in our DFT code, with a search for lower electronic states, 12 runs (144 to 148 atoms): 160 to 887 s each on 16 vCPUs (AMD EPYC, AMD EPYC 9755, Intel Xeon).", "search for the step's paths with the learned potential PET-MAD and D3(BJ), 2 runs (148 to 161 atoms): 2,069 to 5,004 s each on 16 vCPUs (AMD EPYC).", "r²SCAN+rVV10 relaxation of a molecule in our DFT code, with the learned potential PET-MAD choosing the steps (4 atoms): 18 s on 8 vCPUs (AMD EPYC).", "r²SCAN+rVV10 single point of a molecule in our DFT code, with a search for lower electronic states (4 atoms): 20 s on 8 vCPUs (AMD EPYC).", "r²SCAN+rVV10 search for saddles and their ends in our DFT code, with the learned potential PET-MAD choosing the steps (148 atoms): 2,107 s on 16 vCPUs (AMD EPYC).", "search for the lowest product with the learned potential PET-MAD and D3(BJ) (148 atoms): 305 s on 16 vCPUs (Intel Xeon).", "rev-vdW-DF2 single point in our DFT code, with a search for lower electronic states, 2 runs (144 to 148 atoms): 137 to 403 s each on 16 vCPUs (AMD EPYC, AMD EPYC 9755).", "RPBE single point in our DFT code, with a search for lower electronic states, 2 runs (144 to 148 atoms): 101 to 201 s each on 16 vCPUs (AMD EPYC, AMD EPYC 9755).", "HSE06-D3(BJ) single point in our DFT code, with a search for lower electronic states (148 atoms): 30 s on one H100.", "rev-vdW-DF2 single point of a molecule in our DFT code, with a search for lower electronic states (4 atoms): 9 s on 8 vCPUs (AMD EPYC).", "RPBE single point of a molecule in our DFT code, with a search for lower electronic states (4 atoms): 6 s on 8 vCPUs (AMD EPYC).", "HSE06-D3(BJ) single point of a molecule in our DFT code, with a search for lower electronic states (4 atoms): 12 s on 8 vCPUs (AMD EPYC).", "HSE06-D3(BJ) single point in our DFT code, with a search for lower electronic states (144 atoms): 21 s on one H200.", "rev-vdW-DF2 single points on 3 structures in our DFT code, with a search for lower electronic states (148 atoms): 495 s on 16 vCPUs (AMD EPYC).", "RPBE single points on 3 structures in our DFT code, with a search for lower electronic states (148 atoms): 414 s on 16 vCPUs (AMD EPYC).", "HSE06-D3(BJ) single points on 3 structures in our DFT code, with a search for lower electronic states (148 atoms): 78 s on one H200.", "r²SCAN+rVV10 force constants by finite differences in our DFT code, 4 runs (144 to 148 atoms): 1,314 to 2,367 s each on 16 vCPUs (AMD EPYC).", "r²SCAN+rVV10 force constants by finite differences in our DFT code (4 atoms): 39 s on 8 vCPUs (AMD EPYC)."]}